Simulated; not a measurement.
{"material": "amorphous SiO₂/largely crystalline HfO₂ with an oxide layer of Ta, at 10.9×10¹⁴ cations/cm²", "family": "thinner and thicker dipole layers between amorphous silica and largely crystalline hafnia", "design": {"dopant": "Ta", "codopant": null, "share": 50, "cations": 12}, "added_cations_1e14_per_cm2": {"Ta": 10.88}, "method": "Learned potentials made this structure. NEP89 quenched the two films, and PET-MAD relaxed them, and then, with every mass set to 25 u, melted the middle of the stack at 5000 K, held it at 3200 K for 4.5 ps, cooled it to 1400 K in 9 ps and then to 100 K, and relaxed it. r²SCAN at 500 eV (PAW, Γ point, dipole correction) then relaxed it for up to 12 steps, towards 0.12 eV/Å. Atoms tagged 0 stayed where the potentials put them, and those tagged 2 moved as one body. The undoped stacks' and crystalline oxides' values were calculated beforehand in the DFT code, with the same PAW files. A threshold shift is the vacuum step of a blank, which is the same stack with a layer of HfO₂, less this stack's. The blank's layer has as many cations as this one. What HSE06 adds to the blank is taken from a blank with eight. No cell was tested for whether bonds still join the silica to the hafnia.", "check_against_measurements": "At this dose the method failed its check. With La, Al and Y, mean shifts from the blank were 0.37 V off, where predicting no shift gives 0.29, though the three came out in the measured order. From the stack with no layer, which wasn't the check's zero, they were 0.20 V off. The measured values were interpolated or scaled from other doses, and the other elements and quantities are unchecked at this one. Measured with Ta alone, in other stacks: about +0.1 V from a cap of unknown dose (Sato et al., VLSI Symposium 2008).", "limits": "There is no silicon channel, gate metal or fixed charge, and the layer was put at the interface by hand. The potentials have no explicit long-range electrostatics. PET-MAD's energies favour large dipoles more than r²SCAN's do, so it probably exaggerates differences between layers. The slab's free faces can set its gap. The melt's height is fixed by an assumed volume for each oxide, which the added thickness mostly repeats.", "note": "This is one small glass. Its step scatters from glass to glass by 0.6 to 1.2 V, depending on the layer, so only the mean of many is a prediction. A state's shares are as the DFT code divides it among the atoms, and another division would give other shares.", "zero_of_the_shifts": "The blank only adds HfO₂ to HfO₂, which should shift nothing, yet its vacuum step lies 0.41 ± 0.05 V from that of the stack with no layer, for an unknown cause. So the zero of these shifts is unsure by about that much, and those from the blank were mostly more negative than the measured ones. This layer's mean shift is negative from the blank and positive from the stack with no layer, so the calculation doesn't show which way it moves a threshold.", "threshold_shift_of_all_cells_V": {"mean": -0.365, "standard_error": 0.061, "cells": 128, "mean_from_the_stack_with_no_layer": 0.045}, "r2SCAN": {"vacuum_step_hafnia_less_silica_eV": -1.79, "slab_gap_eV": 4.166, "highest_filled_state_shares": {"O": 0.95, "Si": 0.0, "Hf": 0.01, "Ta": 0.04}, "lowest_empty_state_shares": {"O": 0.37, "Si": 0.0, "Hf": 0.15, "Ta": 0.48}, "threshold_shift_V": -0.192, "largest_force_left_eV_per_angstrom": 0.071, "dopants": {"Ta": {"effective_coordination_number": 4.86, "oxygen_bond_angstrom": 1.926, "share_of_its_oxygens_on_Si": 0.15, "share_of_its_oxygens_on_Hf": 0.4}}, "Si_O_Si_bridges": 45, "oxygens_on_one_Si": 6, "O_O_bonds": 0}, "structure_from_the_learned_potentials": {"cell_angstrom": [10.5, 10.5, 31.0], "elements": "O O O O Si O Si O O O O O Si O O Si Si Si O Si Si O O O Si O Si O O Si O O O Si O O O O O Si Si O O Si O O O O O Si Si O O O O O O Si Si O Si O O O Si Si O O Si O O Si O O Hf Hf O O O O O O O O O Hf Hf O Hf O Hf Hf Hf Hf O O Hf O Hf O O O O O O O O Hf Hf O Hf Hf Hf O O O Hf O O O O O O Hf O Hf O O O O O O Hf Hf O O O Hf O O O O Hf Hf O Ta O O Ta O Ta O O O O O O O O O O O O Ta O O Ta O O O Ta O O O O O Ta Ta Ta O O O Ta Ta O Ta", "tags": "101100001101111010111001000011101101111100010001011101000000111001010010112112121122211212111222212212111212222211222221211211111212212111122212111111111111111111111111111111111111111111", "positions_angstrom": [[3.126, 1.763, 10.401], [8.443, 6.073, 7.639], [5.837, 4.86, 11.983], [4.968, 0.173, 11.483], [9.724, 2.888, 8.12], [2.887, 0.908, 7.824], [4.263, 3.494, 6.792], [10.034, 6.24, 5.629], [0.654, 9.19, 10.0], [2.354, 10.178, 11.717], [4.219, 4.968, 6.125], [7.504, 5.16, 9.776], [3.81, 1.726, 8.938], [4.747, 6.569, 10.411], [9.604, 6.508, 10.261], [7.697, 0.242, 5.65], [9.016, 1.428, 13.732], [8.454, 5.959, 6.005], [7.538, 0.645, 10.896], [1.949, 6.121, 11.715], [4.793, 6.081, 11.956], [3.634, 6.554, 7.987], [2.22, 6.694, 5.823], [7.503, 1.965, 14.08], [1.938, 1.7, 6.738], [7.77, 4.581, 5.415], [6.352, 8.117, 5.909], [4.83, 7.526, 5.765], [7.393, 3.046, 11.122], [6.067, 0.296, 10.311], [9.46, 1.947, 12.233], [3.028, 2.708, 6.036], [8.912, 8.846, 8.8], [8.932, 5.56, 9.09], [8.655, 2.882, 6.932], [9.271, 2.019, 9.456], [3.102, 8.465, 9.767], [3.307, 5.584, 12.429], [9.896, 1.843, 15.042], [8.515, 1.924, 10.899], [7.491, 9.409, 8.293], [9.236, 10.458, 5.206], [0.541, 7.594, 7.724], [1.98, 8.892, 10.867], [6.641, 9.567, 5.177], [3.904, 3.24, 8.384], [10.012, 4.357, 8.755], [6.463, 9.458, 9.541], [6.643, 8.289, 7.492], [3.445, 6.889, 9.514], [7.265, 4.615, 11.286], [3.377, 1.561, 13.075], [7.672, 0.173, 7.284], [9.384, 7.529, 12.865], [0.144, 10.117, 7.491], [0.609, 8.67, 5.322], [5.844, 3.1, 6.621], [0.024, 8.908, 8.572], [0.727, 7.261, 6.123], [7.322, 1.73, 5.097], [9.624, 6.243, 11.902], [2.231, 4.73, 19.279], [2.213, 5.986, 10.107], [1.306, 0.767, 5.566], [0.179, 10.134, 5.861], [3.482, 0.819, 11.668], [0.671, 2.4, 7.539], [8.428, 5.21, 12.241], [3.73, 6.478, 6.39], [7.495, 7.1, 5.363], [5.341, 1.213, 9.157], [7.357, 3.101, 6.004], [7.845, 6.923, 20.104], [2.37, 2.016, 21.549], [7.513, 7.06, 25.474], [1.164, 3.619, 21.824], [2.79, 7.222, 20.368], [8.661, 1.81, 25.902], [2.68, 4.908, 16.523], [8.987, 3.562, 24.089], [7.868, 3.557, 20.163], [10.412, 8.807, 22.234], [3.411, 5.307, 25.9], [1.013, 3.558, 23.897], [0.974, 8.81, 25.855], [1.249, 0.082, 21.794], [9.171, 1.833, 20.408], [8.662, 8.808, 25.902], [6.494, 3.562, 21.719], [6.262, 3.562, 23.89], [6.634, 6.973, 21.841], [7.963, 10.489, 17.762], [1.28, 7.043, 21.807], [7.513, 3.56, 25.476], [3.417, 8.814, 25.899], [6.22, 8.812, 25.844], [4.853, 8.812, 24.369], [6.052, 10.4, 16.982], [10.104, 8.811, 24.38], [3.416, 1.811, 25.898], [10.403, 3.522, 20.304], [3.732, 3.56, 24.081], [4.566, 5.823, 18.309], [1.11, 7.054, 17.544], [2.426, 8.825, 22.136], [3.737, 7.061, 24.089], [0.391, 8.587, 15.038], [4.852, 1.812, 24.369], [7.516, 0.059, 25.476], [0.972, 1.812, 25.857], [10.104, 1.811, 24.381], [2.266, 3.559, 25.479], [6.625, 0.086, 21.725], [7.704, 1.795, 21.932], [8.985, 7.064, 24.084], [6.216, 5.311, 25.846], [2.266, 7.06, 25.48], [6.263, 7.059, 23.888], [1.015, 7.063, 23.895], [5.175, 1.749, 22.184], [3.736, 0.063, 24.082], [2.426, 5.213, 21.856], [4.88, 3.566, 20.337], [2.271, 0.06, 25.481], [5.315, 7.085, 20.299], [3.866, 5.404, 20.321], [9.013, 9.893, 16.162], [10.399, 1.814, 22.247], [0.976, 2.999, 17.548], [0.968, 5.315, 25.848], [7.892, 0.191, 19.959], [8.658, 5.313, 25.899], [4.85, 5.31, 24.371], [4.007, 1.694, 20.429], [6.22, 1.813, 25.843], [7.698, 5.256, 22.026], [10.364, 5.308, 22.226], [9.123, 5.248, 20.448], [2.749, 10.384, 20.305], [8.989, 0.06, 24.09], [1.015, 0.059, 23.9], [6.264, 0.06, 23.89], [9.207, 8.759, 20.453], [10.1, 5.314, 24.375], [7.304, 2.03, 17.023], [6.213, 7.152, 18.467], [5.217, 10.489, 20.245], [4.486, 9.731, 14.134], [8.867, 5.519, 16.63], [0.054, 4.98, 16.048], [0.175, 8.574, 16.968], [3.975, 1.544, 18.431], [5.099, 8.806, 22.207], [9.494, 8.917, 18.448], [7.152, 8.432, 14.53], [3.848, 6.864, 14.935], [5.42, 4.41, 15.725], [1.787, 7.726, 11.963], [9.051, 10.317, 13.52], [7.275, 5.777, 17.809], [1.014, 10.265, 17.255], [7.67, 8.821, 21.87], [9.734, 5.217, 18.393], [4.449, 10.327, 17.826], [3.43, 10.048, 16.333], [10.378, 0.048, 20.401], [0.338, 1.486, 16.697], [5.569, 7.417, 16.542], [9.504, 1.396, 18.177], [0.552, 5.492, 12.202], [4.333, 5.721, 16.37], [1.982, 1.55, 15.534], [4.22, 8.662, 18.726], [7.948, 4.342, 15.498], [5.153, 5.357, 22.174], [7.031, 8.756, 18.463], [5.284, 8.134, 14.572], [3.828, 8.82, 20.71], [3.566, 0.886, 14.859], [4.941, 1.938, 15.416], [10.387, 7.051, 20.378], [5.36, 7.286, 12.875], [6.703, 2.859, 15.563], [9.075, 8.67, 14.4], [9.026, 7.312, 16.102], [1.18, 4.953, 17.698]]}, "structure_after_r2SCAN": {"cell_angstrom": [10.5, 10.5, 31.0], "elements": "O O O O Si O Si O O O O O Si O O Si Si Si O Si Si O O O Si O Si O O Si O O O Si O O O O O Si Si O O Si O O O O O Si Si O O O O O O Si Si O Si O O O Si Si O O Si O O Si O O Hf Hf O O O O O O O O O Hf Hf O Hf O Hf Hf Hf Hf O O Hf O Hf O O O O O O O O Hf Hf O Hf Hf Hf O O O Hf O O O O O O Hf O Hf O O O O O O Hf Hf O O O Hf O O O O Hf Hf O Ta O O Ta O Ta O O O O O O O O O O O O Ta O O Ta O O O Ta O O O O O Ta Ta Ta O O O Ta Ta O Ta", "tags": "101100001101111010111001000011101101111100010001011101000000111001010010112112121122211212111222212212111212222211222221211211111212212111122212111111111111111111111111111111111111111111", "positions_angstrom": [[3.138, 1.757, 10.401], [8.443, 6.073, 7.639], [5.862, 4.815, 11.948], [4.965, 0.131, 11.438], [9.724, 2.888, 8.12], [2.887, 0.908, 7.824], [4.263, 3.494, 6.792], [10.034, 6.24, 5.629], [0.66, 9.182, 10.001], [2.363, 10.173, 11.725], [4.219, 4.968, 6.125], [7.517, 5.142, 9.769], [3.812, 1.725, 8.933], [4.787, 6.586, 10.408], [9.633, 6.49, 10.242], [7.697, 0.242, 5.65], [9.12, 1.321, 13.663], [8.454, 5.959, 6.005], [7.54, 0.62, 10.873], [1.996, 6.109, 11.719], [4.852, 6.064, 11.939], [3.634, 6.554, 7.987], [2.22, 6.694, 5.823], [7.602, 1.812, 14.05], [1.938, 1.7, 6.738], [7.77, 4.581, 5.415], [6.352, 8.117, 5.909], [4.83, 7.526, 5.765], [7.429, 3.011, 11.124], [6.067, 0.284, 10.284], [9.514, 1.877, 12.174], [3.028, 2.708, 6.036], [8.911, 8.843, 8.803], [8.937, 5.554, 9.078], [8.655, 2.882, 6.932], [9.276, 1.996, 9.429], [3.113, 8.464, 9.773], [3.365, 5.606, 12.437], [10.042, 1.72, 14.938], [8.534, 1.881, 10.87], [7.491, 9.409, 8.293], [9.236, 10.458, 5.206], [0.541, 7.594, 7.724], [1.986, 8.886, 10.868], [6.641, 9.567, 5.177], [3.904, 3.24, 8.384], [10.012, 4.357, 8.755], [6.452, 9.442, 9.527], [6.643, 8.289, 7.492], [3.475, 6.893, 9.516], [7.297, 4.577, 11.27], [3.495, 1.53, 13.08], [7.672, 0.173, 7.284], [9.458, 7.461, 12.824], [0.144, 10.117, 7.491], [0.609, 8.67, 5.322], [5.844, 3.1, 6.621], [0.024, 8.908, 8.572], [0.727, 7.261, 6.123], [7.322, 1.73, 5.097], [9.679, 6.175, 11.86], [2.463, 4.436, 19.135], [2.263, 5.976, 10.115], [1.306, 0.767, 5.566], [0.179, 10.134, 5.861], [3.503, 0.804, 11.656], [0.671, 2.4, 7.539], [8.474, 5.161, 12.216], [3.73, 6.478, 6.39], [7.495, 7.1, 5.363], [5.346, 1.214, 9.139], [7.357, 3.101, 6.004], [8.11, 6.693, 20.04], [2.605, 1.76, 21.436], [7.778, 6.799, 25.363], [1.399, 3.357, 21.716], [3.028, 6.951, 20.272], [8.926, 1.55, 25.791], [2.851, 4.648, 16.393], [9.252, 3.301, 23.978], [8.095, 3.312, 20.059], [10.659, 8.536, 22.122], [3.675, 5.046, 25.788], [1.278, 3.297, 23.785], [1.239, 8.549, 25.743], [1.483, -0.171, 21.674], [9.406, 1.59, 20.307], [8.927, 8.548, 25.791], [6.732, 3.314, 21.604], [6.526, 3.302, 23.778], [6.875, 6.723, 21.726], [8.146, 10.28, 17.724], [1.522, 6.781, 21.692], [7.778, 3.3, 25.364], [3.681, 8.553, 25.787], [6.485, 8.551, 25.732], [5.117, 8.552, 24.258], [6.29, 10.206, 16.856], [10.369, 8.55, 24.269], [3.68, 1.55, 25.787], [10.639, 3.274, 20.192], [3.997, 3.3, 23.97], [4.746, 5.599, 18.174], [1.316, 6.806, 17.43], [2.666, 8.566, 22.031], [4.002, 6.8, 23.978], [0.552, 8.448, 14.958], [5.117, 1.552, 24.257], [7.781, -0.202, 25.364], [1.236, 1.551, 25.746], [10.369, 1.551, 24.27], [2.531, 3.298, 25.368], [6.857, -0.158, 21.612], [7.941, 1.55, 21.837], [9.25, 6.803, 23.972], [6.481, 5.051, 25.735], [2.531, 6.8, 25.368], [6.528, 6.798, 23.776], [1.28, 6.803, 23.784], [5.413, 1.486, 22.07], [4.001, -0.198, 23.971], [2.668, 4.934, 21.721], [5.116, 3.309, 20.224], [2.536, -0.201, 25.369], [5.539, 6.828, 20.186], [4.085, 5.136, 20.186], [9.318, 9.907, 16.114], [10.648, 1.558, 22.136], [1.089, 2.693, 17.392], [1.233, 5.054, 25.736], [8.1, -0.038, 19.872], [8.923, 5.052, 25.787], [5.114, 5.049, 24.26], [4.238, 1.446, 20.323], [6.485, 1.553, 25.731], [7.941, 5.0, 21.925], [10.611, 5.053, 22.116], [9.354, 4.999, 20.346], [2.983, 10.131, 20.208], [9.254, -0.2, 23.978], [1.279, -0.201, 23.788], [6.528, -0.201, 23.778], [9.438, 8.484, 20.353], [10.365, 5.053, 24.263], [7.442, 1.905, 16.993], [6.381, 6.943, 18.34], [5.441, 10.234, 20.117], [4.679, 9.685, 14.01], [9.08, 5.361, 16.536], [0.241, 4.8, 15.927], [0.403, 8.307, 16.895], [4.186, 1.289, 18.329], [5.342, 8.548, 22.09], [9.655, 8.668, 18.335], [7.306, 8.373, 14.564], [3.952, 6.852, 14.926], [5.58, 4.33, 15.549], [1.798, 7.711, 11.957], [9.181, 10.211, 13.448], [7.504, 5.597, 17.749], [1.239, 9.993, 17.238], [7.908, 8.585, 21.768], [9.947, 4.96, 18.284], [4.698, 10.082, 17.747], [3.691, 9.813, 16.247], [10.604, -0.215, 20.3], [0.422, 1.11, 16.56], [5.761, 7.235, 16.465], [9.674, 1.172, 18.139], [0.606, 5.441, 12.176], [4.447, 5.572, 16.243], [2.068, 1.213, 15.462], [4.406, 8.404, 18.614], [8.116, 4.195, 15.447], [5.399, 5.107, 22.058], [7.176, 8.563, 18.428], [5.425, 8.081, 14.549], [4.056, 8.559, 20.605], [3.734, 0.748, 14.812], [5.055, 1.83, 15.443], [10.643, 6.796, 20.258], [5.501, 7.223, 12.87], [6.84, 2.727, 15.533], [9.23, 8.577, 14.347], [9.217, 7.181, 16.024], [1.352, 4.557, 17.577]]}, "run_times": ["melt and quench of 2 cells with the learned potential PET-MAD, 64 runs (186 atoms): 2,757 to 5,511 s each on 4 vCPUs (AMD EPYC, Intel Xeon).", "r²SCAN relaxation, 128 runs (186 atoms): 140 to 1,916 s each on 16 vCPUs (AMD EPYC, Intel Xeon).", "HSE06 single point, 4 runs (186 atoms): 699 to 1,373 s each on 16 vCPUs (AMD EPYC, Intel Xeon)."]}